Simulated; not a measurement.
{"formula": "Ta5Mo4Mn", "space_group": "P4/mmm", "property": "optical response and colour of a metal", "method": {"name": "r²SCAN", "program": "dft", "known_error": "In our tests on 21 metals, its reflectance near 633 nm missed the measured one by 4 percentage points in the median, but by 19 to 28 in copper, TiN and AuAl₂, and in an earlier test by 38 in VN."}, "notes": ["The spectrum is that of independent particles, without local fields or spin–orbit coupling. The free electrons' damping isn't calculated, but taken as 0.1 eV. The transitions between bands are smeared by 0.1 eV, and their lifetimes, which would smooth peaks and dips, are left out.", "A reflectance is a flat surface's at normal incidence, and the colour is that of its mirror reflection in daylight. They and ε are means over polarisations. The film is free-standing and has that mean ε, and the sunlight is AM1.5G. The sphere is far smaller than the wavelength, and a value for a range is a mean over photon energy.", "The lowest plasmon is taken as the first energy at which ε₁ rises through zero with an ε₂ under 2, or under 5 if that zero is sharp. The strongest peak of energy loss can lie far higher. Over 8 eV ε₁ often grazes zero, so the plasmon can be many eV wide, and another zero could have counted. Its energy hasn't been tested against measurement."], "values": {"unscreened_plasma_energy_of_free_electrons_eV": 6.74, "least_unscreened_plasma_energy_over_polarisations_eV": 5.86, "polarisation_of_plasmon_and_onset": "across c", "lowest_plasmon_eV": 15.06, "interband_onset_eV": null, "reflectance_percent": {"450 nm": 51, "550 nm": 51, "633 nm": 53, "650 nm": 54}, "permittivity_at_633_nm": {"ε1": -0.74, "ε2": 19}, "interband_ε2": {"0.5 eV": 67, "0.75 eV": 33, "1 eV": 36, "1.25 eV": 33, "1.5 eV": 21, "2 eV": 18, "3 eV": 19, "5 eV": 17}, "plasmonic_quality_−ε1/ε2_at_633_nm": 0.04, "colour_CIELAB": {"L*": 77, "a*": 1, "b*": 0, "C*": 1}, "sunlight_absorbed_by_an_opaque_piece_percent": 36, "daylight_through_a_10_nm_film_percent": 23, "width_of_hyperbolic_range_eV": 0.0, "absorption_of_a_small_sphere_in_water_um2_per_um3": {"400 to 700 nm": 12, "700 to 1350 nm": 4.6}, "mean_interband_ε2_from_800_to_2500_nm": 35}, "structure": {"cell": {"a": 3.184, "c": 15.96}, "sites": [["Ta", "1a", 0, 0, 0], ["Ta", "2g", 0, 0, 0.2037], ["Ta", "2g", 0, 0, 0.4061], ["Mo", "2h", 0.5, 0.5, 0.1016], ["Mo", "2h", 0.5, 0.5, 0.3047], ["Mn", "1d", 0.5, 0.5, 0.5]], "relaxed_in": "r²SCAN", "starting_structure": "a calculated one from the Alexandria database"}, "ground_state": {"method": "r²SCAN", "program": "dft", "energy_above_hull_meV_per_atom": 27, "magnetic_order": "none"}, "notes_on_the_results": {"notes": ["The free electrons' plasma energy is 6.74 eV (7.1 across c and 5.9 along c). The plasmon is given for light polarised across c, where the crystal conducts best. That polarisation's ε₁ first rises through zero at 2.00 eV, but with an ε₂ of 19 that is too damped to count as a plasmon. The lowest zero that is sharp, or has little loss, is the plasmon at 15.06 eV.", "For light polarised across c, the ε₂ of the transitions between bands is already over 1 at 0.3 eV, the lowest energy that is looked at, so no onset is given. A clear window, in which it stays under 1 just above the plasmon, is looked for only where the plasmon lies under 5 eV.", "The absorption of a small sphere of it in water has no strong, clear peak between 0.5 and 5 eV, but rises to 31 μm² per μm³ by 5 eV. The sphere's plasmon needs ε₁ near −3.5 and a small ε₂.", "From 4.31 eV to 4.36 eV, ε₁ is negative for one polarisation and positive for another. But to count as hyperbolic it has to be larger in size than ε₂ in both, and no such range is 0.05 eV wide. Within that stretch it comes nearest at 4.34 eV, where ε is −0.49 + 21i across c and 0.52 + 22i along c."]}, "run_times": {"this_property": ["r²SCAN single point with independent-particle optics (10 atoms, 392 k-points, 169 bands, k·p interpolation between the k-points): 1.8 min on 4 vCPUs (AMD EPYC)."]}}